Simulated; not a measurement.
{"formula": "NbNi14Ge", "space_group": "P4/mmm", "property": "magnetic ground state among collinear orders", "method": {"name": "r²SCAN", "program": "dft", "known_error": "On metals of V to Ni other than oxides and halides in our tests, it told rightly whether a magnet has a net moment or is an antiferromagnet in 82 of 96, made strong magnets' net moments 14% too large on average, and gave moments to 13 of 22 that have no magnetic order. Its competing phases and elements may have used any of our builds. Put on one zero, their energies agreed within 0.13 meV per atom in nine of ten, but about one magnetic run in fifty ended in another state."}, "notes": ["The moments are spins alone, and a site's is that within a sphere whose radius is about 0.4 of its atom's shortest bond.", "A label such as Ni1 counts that element's sites, in the structure's order.", "Plain r²SCAN's moments in the antiferromagnetic metals that we tested were about right where the measured ones are large, but 1 to 2 μB too high where those are about 2 μB or less. Plain r²SCAN also gives moments, small or large, to many metals that have no magnetic order."], "caution": "Some of these results are doubtful; see the notes after them.", "structure": {"cell": {"a": 5.012, "c": 7.046}, "sites": [["Nb", "1a", 0, 0, 0], ["Ni", "1b", 0, 0, 0.5], ["Ni", "1d", 0.5, 0.5, 0.5], ["Ni", "2e", 0, 0.5, 0.5], ["Ni", "2f", 0, 0.5, 0], ["Ni", "8r", 0.2525, 0.2525, 0.2574], ["Ge", "1c", 0.5, 0.5, 0]], "relaxed_in": "r²SCAN", "starting_structure": "a calculated one from the Alexandria database"}, "values": {"magnetic_order": "antiferromagnetic", "kind_of_order_is_decided_in_this_method": false, "net_moment_μB_per_formula_unit": 0.0, "site_moments_μB": {"Ni1": [0.96, -0.96], "Ni2": [0.81, -0.81], "Ni3": [0.81, -0.81], "Ni5": [0.49, -0.49]}, "list_of_orders": [{"order": "parallel spins", "energy_meV_per_magnetic_atom": -2.8}, {"order": "the ground state's order (spins opposed in none of the Ni1–Ni2 pairs at 3.55 Å, none of the Ni5–Ni5 pairs at 3.58 Å and all at 3.61 Å)", "energy_meV_per_magnetic_atom": -1.2}, {"order": "parallel spins (0.2 to 0.8 μB on only 1/6 of the Ni)", "energy_meV_per_magnetic_atom": 36}]}, "ground_state": {"method": "r²SCAN", "program": "dft", "energy_above_hull_meV_per_atom": 56}, "notes_on_the_results": {"notes": ["By their coarse meshes of k-points, the list's energies can be several meV off.", "The magnetic order is undecided, since the lowest states are too close to rank with confidence. One of them has a net moment of 6.2 μB per formula unit, and the values are for another. Spins are parallel out to 3.58 Å, and opposed in all of the Ni5–Ni5 pairs at 3.63 Å and in none at 4.22 Å. The spins form (001) layers 1.7 to 3.6 Å apart, three up and three down.", "This is the lowest state found from 64 collinear starts. The list's distances and energies, per magnetic atom, are from rougher runs with fewer k-points, on the structure relaxed from parallel spins. With the two compared states relaxed and with the full k-points, this state lies 1.5 meV per magnetic atom below the state that is the list's zero. The list leaves out the state without moments, which lies at +40. The atoms that count as magnetic here are 6/7 of the Ni."]}}